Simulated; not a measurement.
{"formula": "BaCaAg2As2", "space_group": "P-3m1", "property": "surface energy and band edges", "of": {"face": "(1 0 -1 1)", "termination": "half a plane of Ca, with Ag at 0.43 Å beneath it as cut"}, "method": {"name": "r²SCAN+rVV10 on a slab, with HSE06 for the band edges that are marked so", "program": "dft", "known_error": "In our tests on ten faces, ionisation energies were on average 0.4 eV off in HSE06 and 0.8 in r²SCAN, and up to 1.1 and 1.7 too low (MgO), and seven faces' affinities 0.3 and 0.4 eV off on average, and up to 0.9 and 1.2; the surface energy is untested."}, "notes": ["The cut leaves half of one plane on each side, and a face that ends in a whole plane can have very different values.", "The cut breaks 7.3 Ca–As (3.23 Å), 4.8 Ag–As (2.62 Å) and 4.8 Ba–As (3.43 Å) bonds per nm², besides 7.3 Ca–Ag (3.14 Å) contacts, for the two new faces together.", "The slab is bare and stoichiometric. A learned potential (PET-OMat) chose its cut and starting positions, from which r²SCAN+rVV10 relaxed it, with its middle held. A reconstruction may have been missed."], "caution": "Some of these results are doubtful; see the notes after them.", "values": {"surface_energy_J_per_m2": 0.82, "ionisation_energy_eV": 2.54, "electron_affinity_eV": 2.23, "ionisation_energy_hse06_eV": 2.6, "electron_affinity_hse06_eV": 2.02, "gap_at_face_eV": 0.31, "tensile_surface_stress_averaged_over_directions_N_per_m": 0.3, "outer_atoms_move_out_from_slab_middle_A": {"Ca": -0.54}}, "structure": {"cell": {"a": 4.533, "c": 8.227}, "sites": [["Ba", "1a", 0, 0, 0], ["Ca", "1b", 0, 0, 0.5], ["Ag", "2d", "1/3", "2/3", 0.2897], ["As", "2d", "1/3", "2/3", 0.7307]], "relaxed_in": "r²SCAN+rVV10", "starting_structure": "a calculated one from the Alexandria database", "slab": {"atoms": 72, "thickness_A": 21.3, "surface_cell": {"a": 9.06, "b": 9.39, "gamma": 76.0}}}, "ground_state": {"method": "r²SCAN+rVV10", "program": "dft", "energy_above_hull_meV_per_atom": 18, "magnetic_order": "none"}, "notes_on_the_results": {"notes": ["Those differ slightly, which adds to the error of any difference between the runs, and can by itself fail a check.", "Relaxing forms new Ag–As bonds of 2.56 Å in place of severed ones.", "It moves Ag atoms by up to 1.5 Å, so the values are of a face that has rearranged, and may no longer end as it was cut.", "The remaining notes are on the crystal's structure and ground state.", "In r²SCAN+rVV10, a gap as narrow as this crystal's is often half the real one, or less."]}, "run_times": {"this_property": ["The learned potential PET-OMat, first guess at the structure, which DFT may not use (6 atoms): 7 s on 4 vCPUs (AMD EPYC).", "The learned potential PET-OMat, screening and relaxations of candidate slabs, 3 runs (at most 128 atoms): from 32 s (1 face) to 4.4 min (12 faces) on 16 vCPUs, summing to 6.5 min.", "r²SCAN+rVV10 relaxation in a fixed cell, 7 runs (cell with vacuum): from 25 s (24 atoms, 40 k-points, 4 steps) to 2.7 min (72 atoms, 9 k-points, 5 steps) on 16 vCPUs, summing to 8.8 min.", "r²SCAN+rVV10 single point, 8 runs: from 14 s (12 atoms, 120 k-points) to 2.1 min (72 atoms, 12 k-points, cell with vacuum) on 16 vCPUs (Intel Xeon), summing to 6.5 min.", "r²SCAN+rVV10 single point (6 atoms, 252 k-points): 46 s on 4 vCPUs (Intel Xeon).", "r²SCAN+rVV10 single point with band energies, 2 runs (cell with vacuum): 3.9 min (42 atoms, 21 k-points, bands at 18 k-points) and 5.6 min (72 atoms, 12 k-points, bands at 14 k-points) on 16 vCPUs (Intel Xeon).", "r²SCAN+rVV10 single point with band energies, 2 runs (6 atoms, bands at 1 k-point): 7 s (144 k-points) and 7 s (196 k-points) on 4 vCPUs (Intel Xeon).", "HSE06 single point with band energies (6 atoms, 144 k-points, bands at 2 k-points): 29 s on 16 vCPUs (AMD EPYC).", "HSE06 single point, 2 runs (cell with vacuum): 2.7 min (30 atoms, 8 k-points) and 3.4 min (48 atoms, 4 k-points) on 16 vCPUs (Intel Xeon).", "r²SCAN+rVV10 single point, 3 runs (cell with vacuum): from 45 s (24 atoms, 15 k-points) to 3.3 min (36 atoms, 84 k-points) on 16 vCPUs (Intel Xeon), summing to 6.3 min.", "HSE06 single point (24 atoms, 15 k-points, cell with vacuum): 12 min on 16 vCPUs (Intel Xeon).", "Together these used 15 vCPU-hours.", "These runs were for 3 cuts of its faces together."]}}